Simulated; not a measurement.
{"formula": "ScZrAu6", "space_group": "Pmm2", "property": "orbital make-up of the electronic states", "method": {"name": "r²SCAN, with Löwdin's projections of the states", "program": "our DFT code", "known_error": "In our tests on 61 crystals, our DFT code and VASP agreed within 0.05 eV on a centre and 1 point on a share nine times in ten, but another choice of orbitals often changes a share by 10 to 60% of itself, and typically moves a centre by 0.1 eV, or by 0.3 for an early metal's d and 0.7 for a metal's p."}, "notes": ["Our DFT code projects the states on free atoms' orbitals, made orthogonal by Löwdin's method, and our own script averages over energy, so counts and shares are approximate.", "A shell's centre is the mean energy of the middle 80% of its filled states, over all its element's atoms, and its marks are the means around their 10% and 90% points. Its count includes its share of the bonds, so a formally empty shell has one too.", "Energies are from the Fermi level, and states are counted down to −12 eV, or −17 for Sc 3d and Zr 4d. A shell may have gaps between its marks, so its centre is a mean and needn't be a level. Weight in a distant band can pull a mark far out, and the centre too.", "Densities of states are of both spins, and are converged to about 5%, except beside narrow peaks and in dips. Those at the Fermi level are averaged over about 0.1 eV, so beside a steep edge they take in its tail.", "The rest of the states lies in shells that aren't named, such as most elements' outer s, or in no orbital, as between the atoms. Most metals' empty p shells aren't projected on, so their neighbours' counts and shares take in part of that weight.", "The d shell of Sc is wide enough to take in part of the neighbours' states, so its weight in the filled states and at the Fermi level can be too high.", "These states are calculated without spin–orbit coupling, which would split Au 5d."], "values": {"filled_shells": {"Sc 3d": {"electrons_per_atom": 1.9, "centre_eV": -2.85, "lower_mark_eV": -6.5, "upper_mark_eV": -0.4}, "Zr 4d": {"electrons_per_atom": 3.1, "centre_eV": -3.03, "lower_mark_eV": -6.7, "upper_mark_eV": -0.4}, "Au 5d": {"electrons_per_atom": 9.6, "centre_eV": -4.93, "lower_mark_eV": -6.6, "upper_mark_eV": -3.2}}, "states_at_the_fermi_level_per_eV_per_atom": 0.38, "mean_states_per_eV_per_atom_in_ranges_from_the_fermi_level": {"−1.5 to 0 eV": 0.38, "−0.3 to 0 eV": 0.35, "0 to 0.3 eV": 0.44, "0 to 1.5 eV": 0.45}, "shares_at_the_fermi_level_percent": {"Zr 4d": 31, "Sc 3d": 18, "Au 5d": 13, "the rest": 37}, "states_at_the_fermi_level_per_eV_per_atom_of_its_element": {"Sc 3d": 0.56, "Zr 4d": 0.97, "Au 5d": 0.066}}, "structure": {"cell": {"a": 4.855, "b": 6.009, "c": 4.965}, "sites": [["Sc", "1a", 0, 0, 0], ["Zr", "1d", 0.5, 0.5, 0.312], ["Au", "1b", 0, 0.5, 0.999], ["Au", "1c", 0.5, 0, 0.3129], ["Au", "2g", 0, 0.2519, 0.4935], ["Au", "2h", 0.5, 0.247, 0.8174]], "relaxed_in": "r²SCAN", "starting_structure": "a calculated one from the Open Quantum Materials Database"}, "ground_state": {"method": "r²SCAN", "program": "our DFT code", "energy_above_hull_meV_per_atom": 2, "magnetic_order": "none"}, "notes_on_the_results": {"notes": ["Within 1.5 eV of the Fermi level the density of states, per eV and atom and averaged over about 0.1 eV, is highest (0.78) at the upper end of that range. Within 1.5 eV of the Fermi level it is lowest (0.30) at −1.35 eV."]}, "run_times": {"this_property": ["Our DFT code, r²SCAN single point with density of states (8 atoms, 336 k-points, 2,002-point k-mesh for the density of states): 36 s on 16 vCPUs (Intel Xeon)."]}}